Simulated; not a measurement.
{"formula": "Li3PS4", "space_group": "Pmn2_1", "property": "Raman spectrum", "method": {"name": "harmonic modes at Γ, from force constants, Born charges and Raman tensors by perturbation theory in r²SCAN, with Placzek's formula for a powder's areas at 532 nm and 300 K, off resonance", "program": "The DFT code, with our own scripts for the modes, their symmetries and their areas", "known_error": "In our tests on 40 insulators, half of 110 measured Raman lines were met within 1.4%, and nine in ten within 7%; the line of largest area was the one that is measured strongest in 8 of 10 crystals (whose spectra we took from memory), and no efficiency was set against a measured one."}, "notes": ["Strongest means of largest area. Widths aren't calculated, and a narrow line may stand taller.", "Only a few kinds of bond are examined in naming a mode's motion, so it may also stretch others.", "Stability away from Γ wasn't calculated.", "The remaining notes are on the crystal's structure and ground state.", "The gap in r²SCAN is typically 20 to 30% too narrow, by our tests."], "structure": {"cell": {"a": 7.732, "b": 6.578, "c": 6.188}, "sites": [["Li", "2a", 0, 0.1467, 0], ["Li", "4b", 0.2435, 0.3162, 0.4904], ["P", "2a", 0, 0.8181, 0.4898], ["S", "2a", 0, 0.1117, 0.6001], ["S", "2a", 0, 0.8096, 0.1583], ["S", "4b", 0.2177, 0.6727, 0.5993]], "relaxed_in": "r²SCAN", "starting_structure": "a calculated one from the Materials Cloud three-dimensional crystals database, as copied in the data set Massive Atomic Diversity"}, "values": {"lines_allowed_by_symmetry": 45, "strongest_line_cm-1": 420, "strongest_line_percent_of_area": 34, "strongest_line_efficiency_1e-9_per_cm_per_sr": 290, "total_efficiency_1e-9_per_cm_per_sr": 860, "lines": [{"frequency_cm-1": 77, "symmetry": "A2", "area_percent_of_strongest": 3, "kinetic_energy_and_motion": "S 79%"}, {"frequency_cm-1": 84, "symmetry": "A2", "area_percent_of_strongest": "<1", "kinetic_energy_and_motion": "S 81%, Li 16%; turns PS₄ groups"}, {"frequency_cm-1": 88, "symmetry": "A1", "area_percent_of_strongest": 6, "kinetic_energy_and_motion": "S 76%"}, {"frequency_cm-1": 102, "symmetry": "B1", "area_percent_of_strongest": "<1", "kinetic_energy_and_motion": "S 85%; turns PS₄ groups"}, {"frequency_cm-1": 109, "symmetry": "B2", "area_percent_of_strongest": "<1", "kinetic_energy_and_motion": "S 75%, P 20%; shifts PS₄ groups"}, {"frequency_cm-1": 112, "symmetry": "B2", "area_percent_of_strongest": "<1", "kinetic_energy_and_motion": "S 86%; turns PS₄ groups"}, {"frequency_cm-1": 116, "symmetry": "A1", "area_percent_of_strongest": 5, "kinetic_energy_and_motion": "S 81%"}, {"frequency_cm-1": 157, "symmetry": "A2", "area_percent_of_strongest": 3, "kinetic_energy_and_motion": "S 86%"}, {"frequency_cm-1": 172, "symmetry": "B1", "area_percent_of_strongest": 6, "kinetic_energy_and_motion": "S 82%, Li 18%"}, {"frequency_cm-1": 176, "symmetry": "A2", "area_percent_of_strongest": 11, "kinetic_energy_and_motion": "S 75%, Li 24%; bends PS₄ groups"}, {"frequency_cm-1": 181, "symmetry": "B2", "area_percent_of_strongest": 20, "kinetic_energy_and_motion": "S 75%, Li 25%; bends PS₄ groups"}, {"frequency_cm-1": 187, "symmetry": "A1", "area_percent_of_strongest": 9, "kinetic_energy_and_motion": "S 85%; bends PS₄ groups"}, {"frequency_cm-1": 188, "symmetry": "B1", "area_percent_of_strongest": 8, "kinetic_energy_and_motion": "S 87%; turns PS₄ groups"}, {"frequency_cm-1": 227, "symmetry": "A2", "area_percent_of_strongest": 19, "kinetic_energy_and_motion": "S 50%, Li 38%; bends PS₄ groups"}, {"frequency_cm-1": 231, "symmetry": "B1", "area_percent_of_strongest": 8, "kinetic_energy_and_motion": "S 48%, Li 40%; bends PS₄ groups"}, {"frequency_cm-1": 238, "symmetry": "A1", "area_percent_of_strongest": 16, "kinetic_energy_and_motion": "S 56%, Li 32%; bends PS₄ groups"}, {"frequency_cm-1": 248, "symmetry": "A1", "area_percent_of_strongest": 33, "kinetic_energy_and_motion": "S 54%, Li 28%, P 18%; bends PS₄ groups"}, {"frequency_cm-1": 253, "symmetry": "B2", "area_percent_of_strongest": 1, "kinetic_energy_and_motion": "S 65%, P 18%, Li 17%; bends PS₄ groups"}, {"frequency_cm-1": 256, "symmetry": "A2", "area_percent_of_strongest": 1, "kinetic_energy_and_motion": "Li 85%"}, {"frequency_cm-1": 259, "symmetry": "B1", "area_percent_of_strongest": 3, "kinetic_energy_and_motion": "Li 74%, S 22%"}, {"frequency_cm-1": 281, "symmetry": "B2", "area_percent_of_strongest": "<1", "kinetic_energy_and_motion": "S 81%; bends PS₄ groups"}, {"frequency_cm-1": 309, "symmetry": "B2", "area_percent_of_strongest": 1, "kinetic_energy_and_motion": "Li 76%, S 24%"}, {"frequency_cm-1": 313, "symmetry": "A1", "area_percent_of_strongest": "<1", "kinetic_energy_and_motion": "Li 67%, S 32%"}, {"frequency_cm-1": 334, "symmetry": "B1", "area_percent_of_strongest": "<1", "kinetic_energy_and_motion": "Li 83%, S 15%"}, {"frequency_cm-1": 339, "symmetry": "A2", "area_percent_of_strongest": 2, "kinetic_energy_and_motion": "Li 78%, S 22%"}, {"frequency_cm-1": 340, "symmetry": "B2", "area_percent_of_strongest": "<1", "kinetic_energy_and_motion": "Li 80%, S 20%"}, {"frequency_cm-1": 341, "symmetry": "A1", "area_percent_of_strongest": "<1", "kinetic_energy_and_motion": "Li 81%, S 19%"}, {"frequency_cm-1": 357, "symmetry": "B2", "area_percent_of_strongest": "<1", "kinetic_energy_and_motion": "Li 72%, S 28%"}, {"frequency_cm-1": 360, "symmetry": "A1", "area_percent_of_strongest": 3, "kinetic_energy_and_motion": "Li 86%"}, {"frequency_cm-1": 364, "symmetry": "A1", "area_percent_of_strongest": 9, "kinetic_energy_and_motion": "Li 68%, S 31%"}, {"frequency_cm-1": 368, "symmetry": "B2", "area_percent_of_strongest": "<1", "kinetic_energy_and_motion": "Li 85%"}, {"frequency_cm-1": 374, "symmetry": "B1", "area_percent_of_strongest": 2, "kinetic_energy_and_motion": "Li 71%, S 29%"}, {"frequency_cm-1": 376, "symmetry": "A2", "area_percent_of_strongest": 2, "kinetic_energy_and_motion": "Li 65%, S 35%"}, {"frequency_cm-1": 381, "symmetry": "B2", "area_percent_of_strongest": "<1", "kinetic_energy_and_motion": "Li 69%, S 30%"}, {"frequency_cm-1": 394, "symmetry": "A1", "area_percent_of_strongest": 2, "kinetic_energy_and_motion": "Li 86%"}, {"frequency_cm-1": 399, "symmetry": "A2", "area_percent_of_strongest": "<1", "kinetic_energy_and_motion": "Li 75%, S 25%"}, {"frequency_cm-1": 400, "symmetry": "B1", "area_percent_of_strongest": 6, "kinetic_energy_and_motion": "Li 74%, S 26%"}, {"frequency_cm-1": 420, "symmetry": "A1", "area_percent_of_strongest": 100, "kinetic_energy_and_motion": "S 98%; stretches P–S symmetrically"}, {"frequency_cm-1": 447, "symmetry": "B2", "area_percent_of_strongest": "<1", "kinetic_energy_and_motion": "S 64%, Li 36%; stretches P–S symmetrically"}, {"frequency_cm-1": 533, "symmetry": "B1", "area_percent_of_strongest": "<1", "kinetic_energy_and_motion": "P 64%, S 34%; stretches P–S antisymmetrically"}, {"frequency_cm-1": 536, "symmetry": "A1", "area_percent_of_strongest": 3, "kinetic_energy_and_motion": "P 63%, S 35%; stretches P–S antisymmetrically"}, {"frequency_cm-1": 538, "symmetry": "A1", "area_percent_of_strongest": 3, "kinetic_energy_and_motion": "P 64%, S 35%; stretches P–S antisymmetrically"}, {"frequency_cm-1": 553, "symmetry": "B2", "area_percent_of_strongest": "<1", "kinetic_energy_and_motion": "P 64%, S 33%; stretches P–S antisymmetrically"}, {"frequency_cm-1": 557, "symmetry": "A2", "area_percent_of_strongest": 2, "kinetic_energy_and_motion": "P 64%, S 35%; stretches P–S antisymmetrically"}, {"frequency_cm-1": 561, "symmetry": "B2", "area_percent_of_strongest": "<1", "kinetic_energy_and_motion": "P 65%, S 33%; stretches P–S antisymmetrically"}], "optical_modes_by_where_symmetry_allows_them": {"Raman": "10A2", "Raman and infrared": "13A1 + 9B1 + 13B2"}, "mean_electronic_permittivity": 3.86}, "ground_state": {"method": "r²SCAN", "program": "dft", "energy_above_hull_meV_per_atom": 0, "magnetic_order": "none"}, "notes_on_the_results": {"notes": ["In the vibration at 420 cm⁻¹, with the largest move of an atom taken as 0.1 Å, the first-order changes of length include +0.09 to +0.10 Å for P–S (2.05 Å long) and −0.08 to −0.01 Å for Li–S (2.39 to 2.56 Å long, and changing most at 2.42).", "For the three strongest lines, the sites with at least 15% of the kinetic energy are: S3 (45%), S2 (29%) and S1 (24%) in the A1 line at 420 cm⁻¹; Li2 (26%), S2 (21%), P (18%), S1 (18%) and S3 (15%) in the A1 line at 248 cm⁻¹; S2 (35%), S3 (29%) and Li1 (17%) in the B2 line at 181 cm⁻¹. An element's sites are numbered in the structure's order.", "Polar modes are given at their transverse frequencies, with only the Raman area that is scattered within about 15 cm⁻¹ of those. Their longitudinal and oblique waves scatter at other frequencies, up to 590 cm⁻¹, and are left out of the lines, the total and the shares."]}, "run_times": {"this_property": ["r²SCAN DFPT Γ-point phonons, permittivity and Born charges with their ground state (16 atoms, 36 k-points, further k-points of its own for the field's response): 36 s on 16 vCPUs (AMD EPYC).", "r²SCAN DFPT Raman tensors and χ⁽²⁾ with their ground state (16 atoms, 18 k-points, 48-point k-mesh for the density and further k-points of its own for the field's response): 76 s on 16 vCPUs (AMD EPYC).", "Together these used 30 vCPU-minutes."]}}